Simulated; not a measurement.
{"material": "amorphous Hf₃₄Si₃₄Ta₃₂ oxide", "family": "amorphous high-κ oxides", "design": {"base": "Hf", "second": "Ta", "second_percent": 32, "third": "Si", "third_percent": 34, "fourth": null, "fourth_percent": 0, "nitrogen": 0}, "nominal_atomic_percent": {"Hf": 10.76, "O": 68.35, "Si": 10.76, "Ta": 10.13}, "method": "The learned potential PET-MAD-S 1.6 cooled 6 melts of about 100 atoms (starting temperature 4300 to 4500 K) at 96 to 99 K/ps, with its pressure corrected to DFT's, to 45% of their starting temperature, and then to 300 K in a few ps. r²SCAN+rVV10 then relaxed each glass's atoms and volume at 0 K. Springs kept the hot anions from pairing. So fast a quench leaves more disorder than a real glass has, and the composition may really crystallise or unmix. VASP then calculated the cells in r²SCAN+rVV10 at one k-point, without spin. A cell counts as relaxed if no force is over 0.15 eV/Å. A learned potential proposes how the ions follow a strain or a field, and directions in which it slides are pinned. That can leave one cell's modulus a fifth too high. The moduli are Voigt's averages, an upper bound. Neighbours are counted within 1.32 times the cation's usual distance to its three nearest anions, and their means are over the cations. The mean bond length averages each kind of bond's median. The formation energy is from the elements' crystals and molecules, whose runs had their own cutoff and k-meshes, with no correction. The electrons' responses are plain r²SCAN's. The spectrum is of independent electrons on a finer mesh, with the empty bands raised by HSE06's shift. Tauc's line is fitted where α is 30,000 to 200,000 per cm, and no gap is given where it ends well below the cells' lowest transitions. The index is at 633 nm, from ε∞ in a finite field, with that spectrum's dispersion.", "check_against_measurements": {"summary": "Against measurements on dense films and bulk glasses of oxides and oxynitrides, this method's mean error, and its root-mean-square error in a change, were: density 1% low and 5% (45 cases); Young's modulus 18% low and 21% (29 cases); index 1% high and 3% (34 cases); dielectric constant κ 3% low and 37% (76 cases); Tauc gap 13% low and 23% (31 cases, and 1 with no value). Over amorphous materials of all sorts, they were 1% high and 2% for 50 bond lengths, and 1% high and 13% for 53 coordination numbers. No formation energy or thermal conductivity was compared.", "properties": {"density": {"bar": "met", "least_change_taken_as_resolved": "12%"}, "Young's modulus": {"bar": "missed, with an error in a change of 21% (23% among films), against a bar of 11% and 64% for predicting no change", "least_change_taken_as_resolved": "26%"}, "refractive index": {"bar": "missed, with an error in a change of 4.1% among films, against a bar of 3.5% and 19% for predicting no change", "least_change_taken_as_resolved": "7%"}, "dielectric constant κ": {"bar": "missed, with an error in a change of 37% (45% among films), against a bar of 15% and 90% for predicting no change", "least_change_taken_as_resolved": "57%"}, "Tauc gap": {"bar": "missed, with an error in a change of 23%, against a bar of 9% and 39% for predicting no change", "least_change_taken_as_resolved": "26%"}, "mean bond length": {"bar": "missed, with an error in a change of 2.7% among films, against a bar of 2% and 22% for predicting no change", "least_change_taken_as_resolved": "4%"}, "mean coordination number": {"bar": "missed, with an error in a change of 13% (15% among films), against a bar of 10% and 69% for predicting no change", "least_change_taken_as_resolved": "17%"}}}, "density_g_per_cm3": {"mean": 6.151, "standard_error": 0.147, "cells": 6}, "youngs_modulus_gpa": {"mean": 86.974, "standard_error": 7.342, "cells": 6}, "refractive_index": {"mean": 1.865, "standard_error": 0.025, "cells": 4}, "static_dielectric_constant": {"mean": 10.337, "standard_error": 0.481, "cells": 4}, "tauc_gap_ev": {"mean": 5.225, "standard_error": 0.117, "cells": 4}, "mean_coordination": {"mean": 5.142, "standard_error": 0.08, "cells": 6}, "mean_bond_length_angstrom": {"mean": 1.915, "standard_error": 0.009, "cells": 6}, "formation_energy_ev_per_atom": {"mean": -3.2, "standard_error": 0.005, "cells": 6}, "reuss_lower_bound_on_youngs_modulus_gpa": 78.598, "neighbours": {"Hf": {"O": {"number": 5.985, "median_distance_angstrom": 2.083}}, "O": {"Hf": {"number": 0.949, "median_distance_angstrom": 2.083}, "Si": {"number": 0.637, "median_distance_angstrom": 1.627}, "Ta": {"number": 0.798, "median_distance_angstrom": 1.945}}, "Si": {"O": {"number": 4.015, "median_distance_angstrom": 1.627}}, "Ta": {"O": {"number": 5.45, "median_distance_angstrom": 1.945}}}, "spectrum": {"note": "Near and below the gap it includes the defect states that so fast a quench leaves.", "photon_energy_ev": [4.2, 4.7, 5.2, 5.7, 6.2, 6.7, 7.2, 7.7, 8.2], "epsilon_2": [0.0, 0.0, 0.045, 0.33, 1.264, 2.399, 3.028, 3.364, 3.46]}, "notes_on_the_results": {"remarks": ["HSE06's highest filled and lowest empty levels at Γ, which may be a defect's, lie 5.08, 5.06, 5.25, 5.44 eV apart in the cells. It puts the six levels on each side of the gap 1.11 eV further apart, on average, than r²SCAN does.", "Tauc's line is fitted to the cells' mean r²SCAN spectrum of independent electrons, raised by that much, where α is 30,000 to 200,000 cm⁻¹. α first reaches 10,000 cm⁻¹ at 5.35 eV and 100,000 cm⁻¹ at 6.00 eV.", "The cells' own indices are 1.833, 1.937, 1.833, 1.854, and those cells' mean density is 6.221 g/cm³."]}, "run_times": ["melt and quench on the learned potential PET-MAD-S 1.6 (with VASP's single points, to correct its pressure), 6 runs (98 to 101 atoms): 6,424 to 7,470 s each on 4 vCPUs (AMD EPYC).", "r²SCAN+rVV10 relaxation in VASP, 6 runs (98 to 101 atoms): 354 to 1,588 s each on 16 vCPUs (AMD EPYC, Intel Xeon).", "r²SCAN response to a field in VASP, 4 runs (101 atoms): 2,383 to 4,341 s each on 16 vCPUs (AMD EPYC).", "r²SCAN+rVV10 force constants in VASP, 4 runs (101 atoms): 590 to 1,365 s each on 16 vCPUs (AMD EPYC, Intel Xeon).", "r²SCAN+rVV10 elastic constants in VASP, 6 runs (98 to 101 atoms): 828 to 1,387 s each on 16 vCPUs (AMD EPYC, Intel Xeon).", "HSE06 levels in VASP, 4 runs (101 atoms): 195 to 306 s each on 16 vCPUs (AMD EPYC, Intel Xeon).", "r²SCAN optical spectrum in VASP, 4 runs (101 atoms): 444 to 846 s each on 16 vCPUs (AMD EPYC, Intel Xeon).", "r²SCAN response to a field in VASP (again, by damped steps, as the Born charges had missed their sum rule) (101 atoms): 1,641 s on 16 vCPUs (Intel Xeon)."]}